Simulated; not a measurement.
{"material": "P6₃/mmc Ti(0001) on C2/m CuAl(001)", "family": "joints between two conductors", "design": {"substrate": "CuAl", "film": "Ti", "fit": 1}, "method": "One abrupt interface between two stoichiometric slabs in vacuum, at 0 K, with the film strained to the substrate. Indices are on the axes of each space group's standard setting. Each crystal was relaxed beforehand in r²SCAN+rVV10 in VASP. The learned potential PET-MAD ranked its faces and endings, and with D3 chose the arrangement, and but for magnetic metals and some other magnets set the film's thinning and inner displacements and each slab's far face, which DFT holds as they are. r²SCAN+rVV10 in our DFT code (PAW, 480 eV, dipole correction) relaxed up to 6 Å on each side of the interface, and the same atoms of each slab alone, for up to three pairs of endings. The values are those of the pair with the highest work of separation less the cost of its two cuts, which is the potential's less what the bare slabs gain in DFT.", "check_against_measurements": {"summary": "The works were compared with published values for 30 pairs. The 6 pairs of solid elements, whose values rest on estimated surface energies, were 0.27 J/m² off (root mean square), but the 24 of a metal on a carbide, nitride or boride, mostly measured as liquid drops and then raised by 28% (the median by which the solid metals' calculated surface energies exceed their liquids' measured surface tensions), were 1.3 J/m² too high on average, and their differences hardly beat predicting none (1.15 against 1.26 J/m²). The work functions of 41 faces, nearly all of elements, were 0.31 eV off, and 0.11 eV too low on average. Works between other compounds, and the distance, are unchecked. About a fifth of the library was added after this comparison: most of its magnets, ordered alloys and semimetals, every crystal of over 24 atoms, and those with Pr, Nd or a noble gas.", "properties": {"work of separation": {"bar": "missed, with an error in a change of 1.18 J/m², against a bar of 0.45 and 1.44 for predicting no change", "least_change_taken_as_resolved": "1.45 J/m²"}, "contact potential": {"bar": "missed, with an error in a change of 0.41 eV, against a bar of 0.30 and 0.82 for predicting no change", "least_change_taken_as_resolved": "0.45 eV"}}}, "warnings": ["Nothing tests how far the two crystals would react in time, or whether this interface could be grown. Other faces, endings or oxygen contents can give very different values."], "caution": "Some of these results are doubtful; see the notes after them.", "substrate": {"formula": "CuAl", "space_group": "C2/m", "lattice_lengths_A": [11.932, 4.062, 6.834], "face": "(001)", "cells_in_the_ending": 1, "outer_planes_before_relaxing": "CuAl₂, Cu₂ at 1.3 Å, Al₂ at 2.7 Å", "on_the_relaxed_bare_face": "each element's outermost atom lies at a depth of 0.0 Å for Al and 0.0 Å for Cu", "bare_work_function_eV": 4.03}, "film": {"formula": "Ti", "space_group": "P6_3/mmc", "lattice_lengths_A": [2.93, 2.93, 4.638], "face": "(0001)", "cells_in_the_ending": 1, "outer_planes_before_relaxing": "Ti, Ti at 2.3 Å", "note": "The lattice lengths are the unstrained crystal's, and the bare levels the strained film's.", "bare_work_function_eV": 4.64}, "fit": "16 cells of Ti(0001) on 5 of CuAl(001), with [2-1-10] along [1-50], in 121.2 Å² and 230 atoms; the film is strained by +1.8% and +0.1% in the plane and −0.5% along its normal", "values": {"work_of_separation_J_per_m2": 3.62, "shortest_distance_across_A": 2.59, "contact_potential_eV": 0.61}, "standard_errors": {"work_of_separation_J_per_m2": 0.04, "contact_potential_eV": 0.38, "shortest_distance_across_A": 0.09}, "definitions": {"work_of_separation_J_per_m2": "The energy to part the interface into two relaxed slabs, with the film still strained.", "shortest_distance_across_A": "The shortest distance between an atom of the substrate and one of the film.", "contact_potential_eV": "The film's work function less the substrate's, on the bare faces that join.", "standard_errors": "Rough allowances for tied endings, a field in a slab, charge in r²SCAN's bands or a semimetal's gap on the k-mesh. They aren't statistical, and leave out the method's own error."}, "search": ["the learned potential PET-MAD, with D3's dispersion, relaxed 30 placings of 3 pairs of endings, and has a work of separation of 4.07 J/m² for this one", "CuAl ends, before relaxing and in one cell of its face, in CuAl₂, Cu₂ at 1.3 Å, Al₂ at 2.7 Å", "Ti ends, before relaxing and in one cell of its face, in Ti, Ti at 2.3 Å"], "other_endings": ["in the same DFT with CuAl ending in Cu₂, CuAl₂ at 1.3 Å, Cu₂ at 2.7 Å, which ranks 0.04 J/m² behind: contact potential −0.15 eV and work of separation 3.70 J/m², with a bare work function of 4.79 eV for CuAl and Ti–Cu nearest across (its joined cell's furthest atom, of Cu, moved 0.65 Å)", "in the same DFT with CuAl ending in Cu₂, Al₂ at 1.4 Å, Al at 1.7 Å, Cu₂ at 3.0 Å, which ranks 0.04 J/m² behind: contact potential +0.16 eV and work of separation 3.58 J/m², with a bare work function of 4.47 eV for CuAl and Ti–Cu nearest across (its joined cell's furthest atom, of Ti, moved 1.09 Å)", "another pair of endings ties with the first, in this ranking or in the potential's alone, so its values could have come first"], "bonding": "shortest distance across 2.59 Å (Ti–Cu, the film's atom first); contacts within 1.17 times their covalent radii and 0.7 Å of both atoms' shortest: Ti–Cu 23.9 per nm² at 2.59–3.35 Å, Ti–Al 31.4 per nm² at 2.67–3.12 Å", "structure": {"cell_A": [[-10.155, -5.966, 0.0], [10.155, -5.966, 0.0], [0.0, 0.0, 40.32]], "symbols": "Cu Cu Al Al Al Cu Cu Al Cu Al Cu Cu Al Al Al Cu Cu Al Cu Al Cu Cu Al Al Al Cu Cu Al Cu Al Cu Cu Al Al Al Cu Cu Al Cu Al Cu Cu Al Al Al Cu Cu Al Cu Al Cu Cu Al Al Al Cu Cu Al Cu Al Cu Cu Al Al Al Cu Cu Al Cu Al Cu Cu Al Al Al Cu Cu Al Cu Al Cu Cu Al Al Al Cu Cu Al Cu Al Cu Cu Al Al Al Cu Cu Al Cu Al Cu Cu Al Al Al Cu Cu Al Cu Al Cu Cu Al Al Al Cu Cu Al Cu Al Cu Cu Al Al Al Cu Cu Al Cu Al Cu Cu Al Al Al Cu Cu Al Cu Al Cu Cu Al Al Al Cu Cu Al Cu Al Ti Ti Ti Ti Ti Ti Ti Ti Ti Ti Ti Ti Ti Ti Ti Ti Ti Ti Ti Ti Ti Ti Ti Ti Ti Ti Ti Ti Ti Ti Ti Ti Ti Ti Ti Ti Ti Ti Ti Ti Ti Ti Ti Ti Ti Ti Ti Ti Ti Ti Ti Ti Ti Ti Ti Ti Ti Ti Ti Ti Ti Ti Ti Ti Ti Ti Ti Ti Ti Ti Ti Ti Ti Ti Ti Ti Ti Ti Ti Ti", "substrate_atoms": 150, "positions_from_the_learned_potential_A": [[-2.03, -3.55, 6.98], [6.09, -7.9, 7.03], [-2.03, -5.79, 8.1], [-4.06, -3.96, 8.18], [-2.04, -1.71, 8.51], [-4.06, -5.62, 9.84], [-2.03, -4.01, 9.84], [6.09, -6.37, 11.06], [-2.03, -1.84, 11.11], [-4.06, -3.26, 11.12], [-4.06, -5.62, 12.37], [-2.03, -3.98, 12.44], [-2.03, -1.9, 13.68], [-2.03, -5.85, 13.9], [-4.06, -3.84, 14.11], [6.09, -7.73, 15.36], [8.12, -6.09, 15.43], [-2.03, -2.46, 16.68], [-4.06, -3.9, 16.7], [-2.03, -5.35, 16.73], [6.09, -7.69, 18.01], [8.12, -6.06, 18.01], [-4.08, -4.01, 19.24], [-2.02, -1.94, 19.48], [-2.02, -5.99, 19.77], [-2.05, -3.85, 20.87], [6.08, -8.18, 20.88], [-4.11, -4.29, 22.28], [-6.09, -5.99, 22.27], [-2.02, -1.81, 22.3], [2.03, -3.55, 6.98], [-0.0, -1.93, 7.03], [2.03, -5.79, 8.1], [-0.0, -3.96, 8.18], [2.02, -1.71, 8.51], [-0.0, -5.62, 9.84], [2.03, -4.01, 9.84], [-0.0, -0.41, 11.06], [2.03, -1.84, 11.11], [-0.0, -3.26, 11.12], [0.0, -5.62, 12.37], [2.03, -3.98, 12.44], [2.03, -1.9, 13.68], [2.03, -5.85, 13.9], [0.0, -3.84, 14.11], [-0.0, -1.76, 15.36], [-8.12, -6.09, 15.43], [2.03, -2.46, 16.68], [0.0, -3.9, 16.7], [2.03, -5.35, 16.73], [0.0, -1.71, 18.0], [-8.12, -6.07, 18.02], [0.01, -4.0, 19.24], [2.05, -1.96, 19.49], [2.02, -5.94, 19.73], [2.06, -3.85, 20.93], [0.03, -2.22, 20.93], [-0.01, -4.37, 22.24], [-2.06, -5.87, 22.27], [2.05, -1.68, 22.31], [4.06, -9.51, 6.98], [2.03, -7.9, 7.03], [-6.1, -5.79, 8.1], [2.03, -9.92, 8.18], [4.06, -7.67, 8.51], [-8.13, -5.62, 9.84], [-6.1, -4.01, 9.84], [2.03, -6.37, 11.06], [4.06, -7.8, 11.11], [2.03, -9.23, 11.12], [-8.12, -5.62, 12.37], [-6.09, -3.98, 12.44], [4.06, -7.86, 13.68], [-6.09, -5.85, 13.9], [2.03, -9.81, 14.11], [2.03, -7.73, 15.36], [4.06, -6.09, 15.43], [4.06, -8.42, 16.68], [2.03, -9.87, 16.7], [-6.09, -5.35, 16.73], [2.02, -7.68, 17.98], [4.06, -6.08, 18.01], [2.01, -9.95, 19.27], [4.02, -7.95, 19.48], [-6.08, -5.93, 19.73], [-6.16, -3.85, 20.96], [2.0, -8.2, 21.02], [1.97, -10.43, 22.36], [0.02, -0.13, 22.3], [4.07, -7.61, 22.26], [-4.06, -9.51, 6.98], [-6.1, -7.9, 7.03], [6.09, -5.79, 8.1], [4.06, -3.96, 8.18], [-4.07, -7.67, 8.51], [4.06, -5.62, 9.84], [6.09, -4.01, 9.84], [-6.09, -6.37, 11.06], [-4.07, -7.8, 11.11], [4.06, -3.26, 11.12], [4.06, -5.62, 12.37], [6.09, -3.98, 12.44], [-4.06, -7.86, 13.68], [6.09, -5.85, 13.9], [4.06, -3.84, 14.11], [-6.09, -7.73, 15.36], [-4.06, -6.09, 15.43], [-4.06, -8.42, 16.68], [4.06, -3.9, 16.7], [6.09, -5.35, 16.73], [-6.09, -7.68, 18.0], [-4.06, -6.08, 18.02], [4.07, -3.99, 19.23], [-4.02, -7.96, 19.46], [6.08, -5.9, 19.72], [6.1, -3.82, 20.98], [-6.07, -8.19, 20.95], [4.12, -4.6, 22.1], [2.07, -5.98, 22.24], [-4.01, -7.39, 22.13], [-0.0, -9.51, 6.98], [-2.04, -7.9, 7.03], [-0.0, -11.75, 8.1], [-2.03, -9.92, 8.18], [-0.01, -7.67, 8.51], [8.12, -5.62, 9.84], [-0.0, -9.97, 9.84], [-2.03, -6.37, 11.06], [-0.0, -7.8, 11.11], [-2.03, -9.23, 11.12], [8.12, -5.62, 12.37], [-0.0, -9.94, 12.44], [0.0, -7.86, 13.68], [0.0, -11.82, 13.9], [-2.03, -9.81, 14.11], [-2.03, -7.73, 15.36], [-0.0, -6.09, 15.43], [-0.0, -8.42, 16.68], [-2.03, -9.87, 16.7], [0.0, -11.31, 16.73], [-2.03, -7.67, 17.96], [-0.0, -6.08, 18.01], [-2.01, -9.91, 19.22], [-0.02, -7.95, 19.47], [0.01, -11.88, 19.73], [0.03, -9.81, 20.96], [-1.99, -8.29, 21.17], [8.15, -4.82, 21.89], [6.12, -6.11, 22.25], [-0.02, -7.29, 22.17], [-2.19, -7.33, 33.34], [-3.0, -8.82, 31.19], [-2.19, -7.32, 28.84], [-3.12, -8.9, 26.5], [-2.18, -7.49, 24.29], [-4.73, -8.82, 33.34], [4.62, -4.34, 31.19], [-4.73, -8.82, 28.84], [4.43, -4.19, 26.43], [-5.74, -8.47, 23.89], [2.89, -4.35, 33.34], [2.08, -5.84, 31.19], [2.89, -4.34, 28.84], [2.1, -5.91, 26.42], [2.16, -4.11, 24.07], [0.35, -5.84, 33.34], [-0.46, -7.33, 31.19], [0.35, -5.83, 28.84], [-0.42, -7.5, 26.55], [0.1, -5.86, 24.48], [-4.73, -5.84, 33.34], [-5.54, -7.33, 31.19], [-4.73, -5.83, 28.84], [-5.4, -7.35, 26.57], [-4.36, -5.9, 24.42], [-7.26, -7.33, 33.34], [2.08, -2.85, 31.19], [-7.27, -7.32, 28.84], [2.01, -2.69, 26.46], [-7.14, -6.63, 24.59], [0.35, -2.86, 33.34], [-0.46, -4.34, 31.19], [0.35, -2.85, 28.84], [-0.38, -4.17, 26.52], [0.08, -2.28, 24.21], [-2.19, -4.35, 33.34], [-3.0, -5.84, 31.19], [-2.19, -4.34, 28.84], [-2.7, -5.85, 26.52], [-2.12, -4.1, 24.24], [-7.26, -4.35, 33.34], [-8.08, -5.84, 31.19], [-7.27, -4.34, 28.84], [-7.95, -5.8, 26.86], [-6.31, -3.8, 24.22], [-9.8, -5.84, 33.34], [-0.46, -1.36, 31.19], [-9.81, -5.83, 28.84], [-0.58, -1.25, 26.59], [0.84, -11.41, 24.69], [-2.19, -1.36, 33.34], [-3.0, -2.85, 31.19], [-2.19, -1.36, 28.84], [-3.0, -2.82, 26.57], [8.3, -6.06, 24.38], [-4.73, -2.86, 33.34], [-5.54, -4.34, 31.19], [-4.73, -2.85, 28.84], [-5.39, -4.44, 26.62], [6.09, -7.96, 24.2], [0.35, -8.82, 33.34], [-0.46, -10.31, 31.19], [0.35, -8.82, 28.84], [-0.79, -10.35, 26.47], [-0.49, -9.48, 23.79], [-2.19, -10.31, 33.34], [7.16, -5.84, 31.19], [-2.19, -10.31, 28.84], [6.66, -5.94, 26.43], [6.49, -4.08, 23.95], [5.43, -5.84, 33.34], [4.62, -7.33, 31.19], [5.42, -5.83, 28.84], [4.36, -7.68, 26.45], [4.21, -5.95, 24.42], [2.89, -7.33, 33.34], [2.08, -8.82, 31.19], [2.89, -7.32, 28.84], [1.91, -9.11, 26.47], [1.96, -7.8, 24.13]], "relaxed_positions_A": [[-2.03, -3.55, 6.98], [6.09, -7.9, 7.03], [-2.03, -5.79, 8.1], [-4.06, -3.96, 8.18], [-2.04, -1.71, 8.51], [-4.06, -5.62, 9.84], [-2.03, -4.01, 9.84], [6.09, -6.37, 11.06], [-2.03, -1.84, 11.11], [-4.06, -3.26, 11.12], [-4.06, -5.62, 12.37], [-2.03, -3.98, 12.44], [-2.03, -1.9, 13.68], [-2.03, -5.85, 13.9], [-4.06, -3.84, 14.11], [6.09, -7.73, 15.36], [8.12, -6.09, 15.43], [-2.03, -2.46, 16.68], [-4.06, -3.9, 16.7], [-2.03, -5.35, 16.73], [6.09, -7.68, 18.01], [8.12, -6.05, 18.04], [-4.07, -4.0, 19.29], [-2.03, -1.94, 19.51], [-2.02, -5.98, 19.8], [-2.06, -3.84, 20.91], [6.07, -8.15, 20.93], [-4.13, -4.24, 22.35], [-6.11, -5.98, 22.4], [-2.02, -1.81, 22.38], [2.03, -3.55, 6.98], [-0.0, -1.93, 7.03], [2.03, -5.79, 8.1], [-0.0, -3.96, 8.18], [2.02, -1.71, 8.51], [-0.0, -5.62, 9.84], [2.03, -4.01, 9.84], [-0.0, -0.41, 11.06], [2.03, -1.84, 11.11], [-0.0, -3.26, 11.12], [0.0, -5.62, 12.37], [2.03, -3.98, 12.44], [2.03, -1.9, 13.68], [2.03, -5.85, 13.9], [0.0, -3.84, 14.11], [0.0, -1.76, 15.36], [-8.12, -6.09, 15.43], [2.03, -2.46, 16.68], [0.0, -3.9, 16.7], [2.03, -5.35, 16.73], [0.0, -1.71, 18.0], [-8.12, -6.06, 18.04], [-0.01, -3.98, 19.27], [2.05, -1.96, 19.5], [2.01, -5.92, 19.72], [2.03, -3.85, 20.96], [0.01, -2.18, 20.97], [-0.04, -4.33, 22.28], [-2.09, -5.84, 22.37], [2.04, -1.67, 22.33], [4.06, -9.51, 6.98], [2.03, -7.9, 7.03], [-6.1, -5.79, 8.1], [2.03, -9.92, 8.18], [4.06, -7.67, 8.51], [-8.13, -5.62, 9.84], [-6.1, -4.01, 9.84], [2.03, -6.37, 11.06], [4.06, -7.8, 11.11], [2.03, -9.23, 11.12], [-8.12, -5.62, 12.37], [-6.09, -3.98, 12.44], [4.06, -7.86, 13.68], [-6.09, -5.85, 13.9], [2.03, -9.81, 14.11], [2.03, -7.73, 15.36], [4.06, -6.09, 15.43], [4.06, -8.42, 16.68], [2.03, -9.87, 16.7], [-6.09, -5.35, 16.73], [2.02, -7.69, 17.98], [4.06, -6.06, 18.03], [2.01, -9.96, 19.31], [4.03, -7.94, 19.5], [-6.09, -5.93, 19.77], [-6.15, -3.86, 20.99], [1.99, -8.15, 21.02], [1.97, -10.35, 22.35], [0.03, -0.11, 22.41], [4.05, -7.62, 22.32], [-4.06, -9.51, 6.98], [-6.1, -7.9, 7.03], [6.09, -5.79, 8.1], [4.06, -3.96, 8.18], [-4.07, -7.67, 8.51], [4.06, -5.62, 9.84], [6.09, -4.01, 9.84], [-6.09, -6.37, 11.06], [-4.07, -7.8, 11.11], [4.06, -3.26, 11.12], [4.06, -5.62, 12.37], [6.09, -3.98, 12.44], [-4.06, -7.86, 13.68], [6.09, -5.85, 13.9], [4.06, -3.84, 14.11], [-6.09, -7.73, 15.36], [-4.06, -6.09, 15.43], [-4.06, -8.42, 16.68], [4.06, -3.9, 16.7], [6.09, -5.35, 16.73], [-6.08, -7.68, 18.0], [-4.06, -6.07, 18.05], [4.07, -3.97, 19.26], [-4.03, -7.96, 19.5], [6.07, -5.89, 19.76], [6.1, -3.82, 21.04], [-6.08, -8.17, 21.04], [4.11, -4.59, 22.14], [2.04, -5.99, 22.28], [-4.02, -7.36, 22.21], [-0.0, -9.51, 6.98], [-2.04, -7.9, 7.03], [-0.0, -11.75, 8.1], [-2.03, -9.92, 8.18], [-0.01, -7.67, 8.51], [8.12, -5.62, 9.84], [-0.0, -9.97, 9.84], [-2.03, -6.37, 11.06], [-0.0, -7.8, 11.11], [-2.03, -9.23, 11.12], [8.12, -5.62, 12.37], [0.0, -9.94, 12.44], [0.0, -7.86, 13.68], [0.0, -11.82, 13.9], [-2.03, -9.81, 14.11], [-2.03, -7.73, 15.36], [0.0, -6.09, 15.43], [0.0, -8.42, 16.68], [-2.03, -9.87, 16.7], [0.0, -11.31, 16.73], [-2.03, -7.67, 17.97], [-0.01, -6.06, 18.04], [-2.03, -9.91, 19.27], [-0.03, -7.95, 19.49], [0.02, -11.87, 19.76], [-0.02, -9.8, 21.01], [-2.02, -8.26, 21.22], [8.11, -4.85, 22.0], [6.09, -6.13, 22.37], [-0.04, -7.28, 22.21], [-2.1, -7.29, 33.42], [-2.91, -8.78, 31.27], [-2.1, -7.28, 28.92], [-3.02, -8.89, 26.62], [-2.19, -7.47, 24.4], [-4.64, -8.78, 33.42], [4.71, -4.3, 31.27], [-4.64, -8.78, 28.92], [4.61, -4.34, 26.6], [-5.73, -8.45, 24.0], [2.98, -4.31, 33.42], [2.17, -5.79, 31.27], [2.97, -4.3, 28.92], [2.13, -5.91, 26.56], [2.12, -4.04, 23.99], [0.44, -5.8, 33.42], [-0.37, -7.29, 31.27], [0.44, -5.79, 28.92], [-0.37, -7.45, 26.62], [0.14, -5.81, 24.53], [-4.64, -5.8, 33.42], [-5.45, -7.29, 31.27], [-4.64, -5.79, 28.92], [-5.35, -7.37, 26.64], [-4.36, -5.85, 24.5], [-7.18, -7.29, 33.42], [2.17, -2.81, 31.27], [-7.18, -7.28, 28.92], [2.16, -2.85, 26.57], [-7.25, -6.76, 24.7], [0.44, -2.82, 33.42], [-0.37, -4.3, 31.27], [0.44, -2.81, 28.92], [-0.33, -4.16, 26.61], [0.13, -2.27, 24.31], [-2.1, -4.31, 33.42], [-2.91, -5.79, 31.27], [-2.1, -4.3, 28.92], [-2.69, -5.82, 26.64], [-2.1, -4.07, 24.34], [-7.18, -4.31, 33.42], [-7.99, -5.79, 31.27], [-7.18, -4.3, 28.92], [-7.86, -5.76, 26.94], [-6.32, -3.81, 24.26], [-9.71, -5.8, 33.42], [-0.37, -1.32, 31.27], [-9.72, -5.79, 28.92], [-0.33, -1.23, 26.74], [1.02, -11.15, 24.74], [-2.1, -1.32, 33.42], [-2.91, -2.81, 31.27], [-2.1, -1.32, 28.92], [-2.85, -2.7, 26.64], [8.38, -6.12, 24.51], [-4.64, -2.82, 33.42], [-5.45, -4.3, 31.27], [-4.64, -2.81, 28.92], [-5.29, -4.33, 26.69], [6.05, -7.93, 24.33], [0.44, -8.78, 33.42], [-0.37, -10.27, 31.27], [0.44, -8.78, 28.92], [-0.67, -10.32, 26.56], [-0.55, -9.48, 23.84], [-2.1, -10.27, 33.42], [7.25, -5.79, 31.27], [-2.1, -10.27, 28.92], [6.8, -5.89, 26.49], [6.44, -4.18, 24.17], [5.52, -5.8, 33.42], [4.71, -7.29, 31.27], [5.51, -5.79, 28.92], [4.49, -7.47, 26.61], [4.0, -5.93, 24.45], [2.98, -7.29, 33.42], [2.17, -8.78, 31.27], [2.97, -7.28, 28.92], [2.08, -8.98, 26.63], [1.89, -7.85, 24.17]], "largest_force_eV_per_A": 0.036}, "notes_on_the_results": {"warnings": ["The joined cell has rearranged, moving an atom of Ti in Ti by 1.6 Å, and another search could end elsewhere."]}, "run_times": ["structure search with the learned potential PET-MAD and D3 (230 atoms): 535 s on 16 vCPUs (AMD EPYC).", "r²SCAN+rVV10 relaxation of a slab in our DFT code, 7 runs (80 to 230 atoms): 104 to 2,238 s each on 16 vCPUs (AMD EPYC).", "r²SCAN+rVV10 single point of a slab in our DFT code, 3 runs (230 atoms): 420 to 751 s each on 60 vCPUs (AMD EPYC, Intel Xeon).", "r²SCAN+rVV10 single point of a slab in our DFT code, 4 runs (80 to 150 atoms): 240 to 339 s each on 16 vCPUs (AMD EPYC)."]}